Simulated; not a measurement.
{"formula": "Cu2MgMnS4", "space_group": "I-42m", "property": "orbital make-up of the electronic states", "method": {"name": "r²SCAN, with Löwdin's projections of the states", "program": "our DFT code", "known_error": "In our tests on 61 crystals, our DFT code and VASP agreed within 0.05 eV on a centre and 1 point on a share nine times in ten, but another choice of orbitals often changes a share by 10 to 60% of itself, and typically moves a centre by 0.1 eV, or by 0.3 for an early metal's d and 0.7 for a metal's p."}, "notes": ["Our DFT code projects the states on free atoms' orbitals, made orthogonal by Löwdin's method, and our own script averages over energy, so counts and shares are approximate.", "A shell's centre is the mean energy of the middle 80% of its filled states, over all its element's atoms, and its marks are the means around their 10% and 90% points. Its count includes its share of the bonds, so a formally empty shell has one too.", "Energies are from the Fermi level, and states are counted down to −12 eV, or −17 for S 3p. A shell may have gaps between its marks, so its centre is a mean and needn't be a level. Weight in a distant band can pull a mark far out, and the centre too.", "Densities of states are of both spins, and are converged to about 5%, except beside narrow peaks and in dips. Those at the Fermi level are averaged over about 0.1 eV, so beside a steep edge they take in its tail.", "The rest of the states lies in shells that aren't named, such as most elements' outer s, or in no orbital, as between the atoms. Most metals' empty p shells aren't projected on, so their neighbours' counts and shares take in part of that weight.", "The remaining notes are on the crystal's structure and ground state.", "Without a U, r²SCAN can turn an insulating sulfide or selenide with moments into a metal, as r²SCAN did GaV₄S₈ in our tests, though most such metals had no gap in HSE06 either.", "r²SCAN can give a metal moments that are too large, or that the real one lacks, and can choose the wrong order."], "caution": "The crystal's structure or ground state is in some doubt; see the notes after the results.", "values": {"filled_shells": {"Cu 3d": {"electrons_per_atom": 9.6, "centre_eV": -2.35, "lower_mark_eV": -4.1, "upper_mark_eV": -0.8}, "Mn 3d": {"electrons_per_atom": 5.3, "centre_eV": -2.89, "lower_mark_eV": -4.6, "upper_mark_eV": -0.8}, "S 3p": {"electrons_per_atom": 5.0, "centre_eV": -3.33, "lower_mark_eV": -5.0, "upper_mark_eV": -0.7}}, "states_at_the_fermi_level_per_eV_per_atom": 0.33, "mean_states_per_eV_per_atom_in_ranges_from_the_fermi_level": {"−1.5 to 0 eV": 0.84, "−0.3 to 0 eV": 0.38, "0 to 0.3 eV": 0.33, "0 to 1.5 eV": 0.17}, "shares_at_the_fermi_level_percent": {"S 3p": 51, "Cu 3d": 31, "Mn 3d": 12, "the rest": 6}, "states_at_the_fermi_level_per_eV_per_atom_of_its_element": {"Cu 3d": 0.42, "Mn 3d": 0.32, "S 3p": 0.34}}, "structure": {"cell": {"a": 5.401, "c": 10.584}, "sites": [["Cu", "4d", 0, 0.5, 0.25], ["Mg", "2a", 0, 0, 0], ["Mn", "2b", 0, 0, 0.5], ["S", "8i", 0.2377, 0.2377, 0.3672]], "relaxed_in": "r²SCAN", "starting_structure": "a calculated one from the Alexandria database"}, "ground_state": {"method": "r²SCAN", "program": "our DFT code", "energy_above_hull_meV_per_atom": 58, "magnetic_order": "ferrimagnetic"}, "notes_on_the_results": {"notes": ["Within 1.5 eV of the Fermi level the density of states, per eV and atom and averaged over about 0.1 eV, is highest (1.05) at −0.80 eV. It stays above half of that from −2.78 to −0.28 eV, which reaches beyond those 1.5 eV. Within 1.5 eV of the Fermi level it is lowest (0.000) at the upper end of that range.", "The remaining notes are on the crystal's structure and ground state.", "The Mn ions lie on a symmetry axis and, by a rough count from the net moment, may have their d level partly filled. Uniform strains that split it led to no clearly lower state, but no run started from a Jahn–Teller distortion that alternates from ion to ion. So r²SCAN could have missed a gap that needs such a distortion, or an order of the orbitals or charges."]}, "run_times": {"this_property": ["Our DFT code, r²SCAN single point with density of states (8 atoms, 8×8×8 k-mesh, 14×14×14 k-mesh for the density of states, spin-polarised): 89 s on 16 vCPUs (Intel Xeon)."]}}